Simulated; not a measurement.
{"material": "Hf0.5Zr0.5O2 with Ga on 6.25% of the cation sites and compensating vacancies on 1.56% of the O sites, as a (111) film at +1% biaxial strain", "series": ["Hf0.5Zr0.5O2 with 2 X on cation sites and 1 anion vacancy, in a cell of 32 formula units, as a (111) film at +1% strain: the element X changes", "Hf0.5Zr0.5O2 with 2 Ga on cation sites and 1 anion vacancy, in a cell of 32 formula units, as a (111) film: the strain changes", "Fluorite oxides with 2 Ga on cation sites and 1 anion vacancy, in a cell of 32 formula units, as a (111) film at +1% strain: the host changes"], "method": "Plane-wave PAW DFT in our DFT code, with static nuclei, in a neutral periodic cell of 32 formula units, Hf15Zr15Ga2O63. Structures were searched with the learned potential PET-MAD, which also proposed the steps, and relaxed on r²SCAN+rVV10's forces at the k-point (¼, ¼, ¼). Values in r²SCAN, PBEsol and LDA are each relaxed again in that functional, on its own lattice, and HSE06's are single points on the r²SCAN+rVV10 structures. Energies, gaps and charges are taken on four k-points that include Γ, after a search for lower electronic states, which also tries spin in the main method, and in the others if the gap is narrow. A gap is between the last filled and the first empty level there, a defect's included. The smooth cutoff is centred at 570 eV, or 510 eV in HSE06. The film is a bulk cell with no surfaces, whose plane is held at this strain from the same composition's stress-free polar phase (positive is tensile). It can stretch and shear out of that plane. The polar phase's long axis is a, its polar and spacer layers alternate along b, and its polar axis is c. Space groups are those of the pure oxides. The starting state was tested for a plateau by relaxing its atoms further, towards 0.001 eV/Å, and then its cell if they moved, and any fall of over 0.5 meV per formula unit was kept. The reversed states and any minimum on a route weren't tested so. The cations are in one fixed quasi-random arrangement. Coordinations are Hoppe's effective ones, with their weighted bond lengths. The dopants' and vacancies' sites aren't searched again in the reversed state, so it can differ in energy. Uniform reversal is a climbing elastic band on which the rows of anions along c are held in step, as is the ions' net shift along a and b. The atoms are otherwise free. A barrier is its top over the starting state. That top wasn't tested for a second unstable direction, so a lower way may lie beside it. The polarisation is half the charge that a reversal moves along c, by Berry phases. Those phases, and the images' and the reversed state's energies, are at (¼, ¼, ¼). The steepest slope is the field along c at which the band's own path would run downhill throughout. Nothing is relaxed in a field, so it only estimates the intrinsic coercive field. Real films switch by nuclei and moving walls, at lower fields. The free path holds no atoms, and its barrier depends on the cell's size. It was searched with PET-MAD, on which its way between the saddles rests. The other methods have only the saddle that is highest in the main one.", "known_errors": ["The checks against measurements give mean differences, for r²SCAN+rVV10 unless another method is named. Our marks were set beforehand. A value's is in brackets, and changes between compositions or stresses have to be within 50% of their size, with 80% going the right way.", "The polarisation by the tetragonal route, against spontaneous ones inferred from Y-doped HfO2 films: 12% off on 3 values (mark 20%). This met our marks.", "That polarisation, against √3 times the remanent one of (111) HfO2 films with Ce, Y or Zr: 2.1 times as large on 5 values (mark 20%); the changes are 46% off; 2 of 2 go the right way. This missed our marks. A remanent value counts only the part of a film that is polar and switches.", "The steepest slope of a uniform reversal's energy against its polarisation, on the route where it's least, against the coercive fields along c of (111) HfO2 films with Ce, Y or Zr: 7.7 times as large on 5 values (mark 50%). This missed our marks. Films switch by nuclei and moving walls.", "Barriers have no measured values. Other dopants weren't checked, nor the effects of vacancies or strain.", "VASP's r²SCAN+rVV10 differs by 4% on 22 barriers (of 74 meV per formula unit on average).", "In undoped crystals, on 24 barriers (of 106 meV per formula unit on average), the differences from the RPA are 5% for r²SCAN+rVV10, 7% for r²SCAN, 5% for PBEsol, 9% for LDA and 12% for HSE06.", "The free path is searched twice, the second time harder, and the lower sound one is kept. ", "Our DFT code warns that the Berry phases' mesh is coarse, but 2×2×4 k-points changed 15 polarisations by 0.3% at most.", "Another quasi-random arrangement of the dopants changed 48 uniform barriers by 11% on average, and 37 meV per formula unit at most."], "starting_state": {"r²SCAN+rVV10": {"a_b_c_A": [5.271, 5.041, 5.071], "angles_deg": [90.9, 90.7, 90.7], "volume_per_cation_site_A3": 33.67, "by_element": {"Ga": {"coordination": 5.0, "bond_A": 1.973, "bader_charge_e": 2.0}, "Hf": {"coordination": 6.6, "bond_A": 2.132, "bader_charge_e": 2.73}, "Zr": {"coordination": 6.5, "bond_A": 2.14, "bader_charge_e": 2.69}, "O": {"coordination": 3.3, "bond_A": 2.126, "bader_charge_e": -1.35}}, "mean_anion_shifts_from_fluorite_A": {"tetragonal_along_a": 0.357, "polar_along_c": 0.242, "antipolar_along_c": 0.25}, "mean_stress_in_the_plane_GPa": 2.8}, "gap_eV": {"r²SCAN+rVV10": 3.96, "HSE06": 5.09}}, "uniform_reversal": {"by the tetragonal structure": {"motion": "The threefold oxygens go back through their fluorite sites, and the same layers end polar.", "barrier_meV_per_formula_unit": {"r²SCAN+rVV10": 42.6, "r²SCAN": 39.0, "PBEsol": 41.1, "LDA": 43.2, "HSE06": 39.0}, "polarisation_uC_per_cm2": {"r²SCAN+rVV10": 42.5, "r²SCAN": 40.0, "PBEsol": 43.7, "LDA": 46.3}, "steepest_slope_as_a_field_there_and_back_MV_per_cm": {"r²SCAN+rVV10": [7.5, 4.3], "r²SCAN": [6.7, 3.7], "PBEsol": [7.2, 4.5], "LDA": [8.0, 5.6]}, "reversed_state's_energy_meV_per_formula_unit": {"r²SCAN+rVV10": 35.4, "r²SCAN": 33.1, "PBEsol": 32.9, "LDA": 36.5}, "r²SCAN+rVV10": {"tetragonal_minimum": "a distorted one, in which only 53% of the Hf and Zr that could have eight bonds keep them", "polarisation_normal_to_the_film_uC_per_cm2": 24.5, "anions'_mean_travel_against_the_cations_A": 0.466, "effective_charge_of_an_anion_over_that_travel_e": -1.95, "images": {"charge_switched_uC_per_cm2": [0.0, 6.4, 13.2, 19.5, 25.4, 36.7, 44.9, 50.3, 57.8, 65.2, 71.3, 78.6, 85.0], "energy_meV_per_formula_unit": [0.0, 5.7, 16.4, 24.2, 26.6, 21.1, 15.8, 20.4, 31.4, 40.4, 42.8, 38.7, 35.4], "largest_force_left_eV_per_A": 0.03}}, "top": {"r²SCAN+rVV10": {"a_b_c_A": [5.268, 5.063, 5.07], "angles_deg": [90.6, 90.8, 90.5], "volume_per_cation_site_A3": 33.8, "by_element": {"Ga": {"coordination": 4.5, "bond_A": 1.946, "bader_charge_e": 2.0}, "Hf": {"coordination": 6.2, "bond_A": 2.117, "bader_charge_e": 2.73}, "Zr": {"coordination": 6.1, "bond_A": 2.126, "bader_charge_e": 2.69}, "O": {"coordination": 3.1, "bond_A": 2.112, "bader_charge_e": -1.35}}, "mean_anion_shifts_from_fluorite_A": {"tetragonal_along_a": 0.342, "polar_along_c": -0.144, "antipolar_along_c": -0.143}, "mean_stress_in_the_plane_GPa": 1.9}, "gap_eV": {"r²SCAN+rVV10": 4.03, "HSE06": 5.16}}}, "with the layers changing roles": {"motion": "The spacer layers turn polar as the polar ones turn into spacers. Halfway is the Pbcn structure, or the tetragonal one where the antipolar shift vanishes.", "barrier_meV_per_formula_unit": {"r²SCAN+rVV10": 42.1, "r²SCAN": 39.5, "PBEsol": 42.0, "LDA": 43.5, "HSE06": 39.6}, "polarisation_uC_per_cm2": {"r²SCAN+rVV10": 42.7, "r²SCAN": 40.4, "PBEsol": 43.9, "LDA": 46.4}, "steepest_slope_as_a_field_there_and_back_MV_per_cm": {"r²SCAN+rVV10": [9.3, 6.2], "r²SCAN": [8.9, 5.5], "PBEsol": [9.0, 6.5], "LDA": [8.1, 6.2]}, "reversed_state's_energy_meV_per_formula_unit": {"r²SCAN+rVV10": 24.2, "r²SCAN": 22.8, "PBEsol": 23.9, "LDA": 26.9}, "antipolar_shift_near_halfway_A": {"r²SCAN+rVV10": 0.06, "r²SCAN": 0.07, "PBEsol": 0.06, "LDA": 0.06}, "r²SCAN+rVV10": {"polarisation_normal_to_the_film_uC_per_cm2": 24.6, "anions'_mean_travel_against_the_cations_A": 0.467, "effective_charge_of_an_anion_over_that_travel_e": -1.95, "images": {"charge_switched_uC_per_cm2": [0.0, 3.8, 9.9, 14.6, 21.6, 30.5, 46.9, 63.8, 68.3, 75.8, 80.8, 84.0, 85.3], "energy_meV_per_formula_unit": [0.0, 2.3, 10.9, 19.9, 27.6, 29.1, 33.5, 42.1, 40.9, 33.5, 27.2, 24.8, 24.2], "largest_force_left_eV_per_A": 0.07}}, "top": {"r²SCAN+rVV10": {"a_b_c_A": [5.253, 5.062, 5.076], "angles_deg": [90.6, 90.9, 90.7], "volume_per_cation_site_A3": 33.73, "by_element": {"Ga": {"coordination": 4.6, "bond_A": 1.948, "bader_charge_e": 2.0}, "Hf": {"coordination": 6.1, "bond_A": 2.116, "bader_charge_e": 2.73}, "Zr": {"coordination": 6.2, "bond_A": 2.13, "bader_charge_e": 2.69}, "O": {"coordination": 3.1, "bond_A": 2.113, "bader_charge_e": -1.35}}, "mean_anion_shifts_from_fluorite_A": {"tetragonal_along_a": 0.327, "polar_along_c": -0.1, "antipolar_along_c": 0.12}, "mean_stress_in_the_plane_GPa": 2.2}, "gap_eV": {"r²SCAN+rVV10": 4.18, "HSE06": 5.31}}}, "across the cation planes": {"motion": "The threefold oxygens go on through a plane of cations, by the Pbcm structure. That moves charge the opposite way to the other two routes.", "barrier_meV_per_formula_unit": {"r²SCAN+rVV10": 150.8, "r²SCAN": 163.3, "PBEsol": 149.3, "LDA": 146.7, "HSE06": 178.4}, "polarisation_uC_per_cm2": {"r²SCAN+rVV10": 72.6, "r²SCAN": 74.1, "PBEsol": 71.7, "LDA": 71.2}, "steepest_slope_as_a_field_there_and_back_MV_per_cm": {"r²SCAN+rVV10": [15.9, 16.1], "r²SCAN": [16.5, 16.5], "PBEsol": [15.7, 16.4], "LDA": [16.6, 17.6]}, "reversed_state's_energy_meV_per_formula_unit": {"r²SCAN+rVV10": 9.6, "r²SCAN": 8.9, "PBEsol": 8.8, "LDA": 9.4}, "r²SCAN+rVV10": {"polarisation_normal_to_the_film_uC_per_cm2": 41.8, "anions'_mean_travel_against_the_cations_A": 0.767, "effective_charge_of_an_anion_over_that_travel_e": -2.02, "images": {"charge_switched_uC_per_cm2": [0.0, 7.5, 18.8, 34.3, 53.2, 74.2, 94.5, 111.2, 125.5, 136.8, 145.2], "energy_meV_per_formula_unit": [0.0, 8.7, 41.0, 86.9, 130.7, 150.5, 136.6, 99.2, 53.1, 19.3, 9.6], "largest_force_left_eV_per_A": 0.06}}, "top": {"r²SCAN+rVV10": {"a_b_c_A": [5.277, 4.987, 5.038], "angles_deg": [91.9, 91.0, 91.2], "volume_per_cation_site_A3": 33.12, "by_element": {"Ga": {"coordination": 4.7, "bond_A": 1.964, "bader_charge_e": 1.98}, "Hf": {"coordination": 6.3, "bond_A": 2.126, "bader_charge_e": 2.72}, "Zr": {"coordination": 6.1, "bond_A": 2.134, "bader_charge_e": 2.67}, "O": {"coordination": 3.1, "bond_A": 2.107, "bader_charge_e": -1.35}}, "mean_anion_shifts_from_fluorite_A": {"tetragonal_along_a": 0.362, "polar_along_c": 0.631, "antipolar_along_c": 0.63}, "mean_stress_in_the_plane_GPa": 4.7}, "gap_eV": {"r²SCAN+rVV10": 3.8, "HSE06": 4.91}}}}, "easiest_uniform_route": {"r²SCAN+rVV10": "with the layers changing roles or by the tetragonal structure (within 2 meV)", "r²SCAN": "by the tetragonal structure or with the layers changing roles (within 2 meV)", "PBEsol": "by the tetragonal structure or with the layers changing roles (within 2 meV)", "LDA": "by the tetragonal structure or with the layers changing roles (within 2 meV)", "HSE06": "by the tetragonal structure or with the layers changing roles (within 2 meV)"}, "lowest_free_path_found": {"search": "PET-MAD relaxed 14 paths, towards 3 reversed states. The one that was kept, by its r²SCAN+rVV10 top, began as the route with the layers changing roles, taken as a moving front. It has 2 high summits in PET-MAD, of which r²SCAN+rVV10 refined 1.", "barrier_meV_per_formula_unit": {"r²SCAN+rVV10": 30.7, "r²SCAN": 28.3, "PBEsol": 30.1, "LDA": 31.9, "HSE06": 27.4}, "r²SCAN+rVV10": {"barrier_eV_per_cell": 0.98, "barrier_over_the_lowest_uniform_one": 0.73, "rows_of_oxygen_at_the_top": {"under a fifth of the way": 0, "on their way": 7, "over four fifths of the way": 9}}, "top": {"r²SCAN+rVV10": {"a_b_c_A": [5.257, 5.052, 5.086], "angles_deg": [90.6, 90.7, 90.7], "volume_per_cation_site_A3": 33.77, "by_element": {"Ga": {"coordination": 4.3, "bond_A": 1.919, "bader_charge_e": 1.99}, "Hf": {"coordination": 6.3, "bond_A": 2.123, "bader_charge_e": 2.73}, "Zr": {"coordination": 6.2, "bond_A": 2.132, "bader_charge_e": 2.69}, "O": {"coordination": 3.1, "bond_A": 2.115, "bader_charge_e": -1.35}}, "mean_anion_shifts_from_fluorite_A": {"tetragonal_along_a": 0.339, "polar_along_c": -0.138, "antipolar_along_c": 0.156}, "mean_stress_in_the_plane_GPa": 2.2}, "gap_eV": {"r²SCAN+rVV10": 4.13, "HSE06": 5.25}}}, "changes": {"from": "Hf0.5Zr0.5O2 with Ga on 6.25% of the cation sites and compensating vacancies on 1.56% of the O sites, as a (111) film at 0% biaxial strain", "the barrier to uniform reversal by the tetragonal structure, in meV per formula unit": {"r²SCAN+rVV10": -2.7, "r²SCAN": -2.6, "PBEsol": -1.8, "LDA": -1.3, "HSE06": -0.7, "methods_agree_on_the_sign": "too close to tell"}, "the barrier to uniform reversal with the layers changing roles, in meV per formula unit": {"r²SCAN+rVV10": -1.2, "r²SCAN": -1.8, "PBEsol": -0.5, "LDA": 0.2, "HSE06": 0.1, "methods_agree_on_the_sign": "too close to tell"}, "the barrier to uniform reversal across the cation planes, in meV per formula unit": {"r²SCAN+rVV10": 8.8, "r²SCAN": 8.3, "PBEsol": 7.7, "LDA": 8.3, "HSE06": 8.1, "methods_agree_on_the_sign": "yes"}, "the barrier on the lowest free path found, in meV per formula unit": {"r²SCAN+rVV10": 1.0, "r²SCAN": 0.6, "PBEsol": 1.2, "LDA": 1.3, "HSE06": 1.9, "methods_agree_on_the_sign": "too close to tell"}, "the polarisation that reverses by the tetragonal structure, in μC/cm²": {"r²SCAN+rVV10": -2.2, "r²SCAN": -2.3, "PBEsol": -2.0, "LDA": -1.7, "methods_agree_on_the_sign": "yes"}, "the polarisation that reverses across the cation planes, in μC/cm²": {"r²SCAN+rVV10": 1.3, "r²SCAN": 1.5, "PBEsol": 1.2, "LDA": 0.8, "methods_agree_on_the_sign": "yes"}}, "r²SCAN+rVV10_structure_at_the_top_with_the_layers_changing_roles": {"cell_A": [[10.506, -0.032, -0.07], [-0.086, 10.122, -0.07], [-0.086, -0.032, 10.151]], "fractional_positions": {"Ga": "0.0044 0.0079 0.0170; 0.2358 0.4984 0.2696", "Hf": "0.0115 0.9996 0.5305; 0.9904 0.2534 0.7782; 0.0153 0.5009 0.5187; 0.9930 0.7624 0.2698; 0.2600 0.2594 0.5129; 0.2608 0.7358 0.4995; 0.4979 0.2517 0.2771; 0.4867 0.2576 0.7832; 0.5111 0.4975 0.0300; 0.5156 0.4946 0.5228; 0.4990 0.7472 0.2737; 0.7342 0.9936 0.7775; 0.7556 0.2471 0.0244; 0.7595 0.2488 0.5275; 0.7547 0.7548 0.0262", "Zr": "0.9947 0.2477 0.2651; 0.0096 0.5039 0.0232; 0.9760 0.7575 0.7717; 0.2391 0.0050 0.2647; 0.2581 0.0148 0.7514; 0.2553 0.2670 0.0331; 0.2443 0.4957 0.7672; 0.2582 0.7440 0.0288; 0.5000 0.9960 0.0279; 0.5059 0.9913 0.5227; 0.4821 0.7531 0.7756; 0.7444 0.9974 0.2738; 0.7519 0.4933 0.2747; 0.7388 0.4896 0.7770; 0.7565 0.7488 0.5198", "O": "0.1547 0.1278 0.1346; 0.0864 0.1143 0.3789; 0.1641 0.1177 0.6153; 0.0837 0.0943 0.8725; 0.0992 0.3717 0.1451; 0.1597 0.3816 0.3956; 0.1005 0.3681 0.6481; 0.1424 0.3755 0.8973; 0.1681 0.6087 0.1352; 0.0933 0.6267 0.3812; 0.1667 0.6109 0.6222; 0.0924 0.6470 0.8901; 0.0973 0.8717 0.1109; 0.1497 0.8696 0.3883; 0.1001 0.8815 0.6748; 0.4061 0.1428 0.1279; 0.3411 0.1256 0.3830; 0.4091 0.1234 0.6411; 0.3306 0.1541 0.8779; 0.3525 0.3939 0.1635; 0.4139 0.3577 0.4171; 0.3520 0.3726 0.6556; 0.3937 0.3899 0.9052; 0.4182 0.6502 0.1143; 0.3463 0.6140 0.3691; 0.4140 0.6291 0.6256; 0.3328 0.6426 0.8729; 0.3509 0.8856 0.1485; 0.4014 0.8627 0.3977; 0.3473 0.8722 0.6378; 0.3729 0.8890 0.8942; 0.6561 0.1105 0.1271; 0.5869 0.1072 0.3772; 0.6660 0.1025 0.6231; 0.5783 0.1038 0.8745; 0.6036 0.3650 0.1502; 0.6565 0.3663 0.3991; 0.6012 0.3594 0.6498; 0.6408 0.3609 0.9017; 0.6646 0.6091 0.1271; 0.5962 0.6100 0.3786; 0.6697 0.6018 0.6230; 0.5802 0.6038 0.8720; 0.5991 0.8656 0.1459; 0.6488 0.8653 0.3956; 0.5981 0.8609 0.6481; 0.6367 0.8621 0.8993; 0.9066 0.1231 0.1207; 0.8364 0.1440 0.3741; 0.9169 0.1403 0.6244; 0.8273 0.1488 0.8657; 0.8525 0.3730 0.1472; 0.9064 0.3850 0.3944; 0.8527 0.3794 0.6509; 0.8950 0.3862 0.8989; 0.9128 0.6340 0.1293; 0.8451 0.6431 0.3732; 0.9155 0.6389 0.6234; 0.8324 0.6417 0.8764; 0.8445 0.8669 0.1614; 0.9022 0.8872 0.4008; 0.8469 0.8825 0.6497; 0.8941 0.8922 0.9067"}}, "run_times": ["tighter r²SCAN+rVV10 relaxations of the phases in our DFT code, 6 runs (95 atoms): 40 to 199 s each on 8 vCPUs (AMD EPYC, Intel Xeon).", "one route's r²SCAN+rVV10 relaxations and elastic bands in our DFT code, with starts and steps from PET-MAD, 4 runs (95 atoms): 710 to 2,436 s each on 8 vCPUs (AMD EPYC, Intel Xeon).", "a search for paths with PET-MAD, and its r²SCAN+rVV10 saddles in our DFT code, 2 runs (95 atoms): 973 to 1,392 s each on 16 vCPUs (AMD EPYC).", "r²SCAN+rVV10 single points in our DFT code, with a search for lower electronic states and Bader charges (95 atoms): 1,324 s on 8 vCPUs (AMD EPYC).", "the phases, bands and saddle relaxed again in r²SCAN, in our DFT code, with steps from PET-MAD, 2 runs (95 atoms): 141 to 2,231 s each on 8 vCPUs (AMD EPYC, Intel Xeon).", "tighter r²SCAN relaxations of the phases in our DFT code, 2 runs (95 atoms): 48 to 874 s each on 8 vCPUs (AMD EPYC, Intel Xeon).", "r²SCAN single points in our DFT code, with a search for lower electronic states (95 atoms): 656 s on 8 vCPUs (AMD EPYC).", "the phases, bands and saddle relaxed again in PBEsol, in our DFT code, with steps from PET-MAD, 2 runs (95 atoms): 69 to 1,798 s each on 8 vCPUs (AMD EPYC, Intel Xeon).", "tighter PBEsol relaxations of the phases in our DFT code, 2 runs (95 atoms): 44 to 277 s each on 8 vCPUs (AMD EPYC).", "PBEsol single points in our DFT code, with a search for lower electronic states (95 atoms): 118 s on 8 vCPUs (AMD EPYC).", "the phases, bands and saddle relaxed again in LDA, in our DFT code, with steps from PET-MAD, 2 runs (95 atoms): 126 to 1,782 s each on 8 vCPUs (AMD EPYC).", "tighter LDA relaxations of the phases in our DFT code, 2 runs (95 atoms): 34 to 261 s each on 8 vCPUs (AMD EPYC, Intel Xeon).", "LDA single points in our DFT code, with a search for lower electronic states (95 atoms): 117 s on 8 vCPUs (AMD EPYC).", "HSE06 single points in our DFT code, with a search for lower electronic states (95 atoms): 2,133 s on 16 vCPUs (AMD EPYC).", "HSE06 single points in our DFT code, with a search for lower electronic states (95 atoms): 72 s on one H100.", "r²SCAN+rVV10 single points in our DFT code, with a search for lower electronic states and Berry phases (95 atoms): 2,134 s on 8 vCPUs (AMD EPYC).", "r²SCAN single points in our DFT code, with a search for lower electronic states and Berry phases (95 atoms): 6,298 s on 8 vCPUs (Intel Xeon).", "PBEsol single points in our DFT code, with a search for lower electronic states and Berry phases (95 atoms): 1,627 s on 8 vCPUs (Intel Xeon).", "LDA single points in our DFT code, with a search for lower electronic states and Berry phases (95 atoms): 1,712 s on 8 vCPUs (Intel Xeon)."]}